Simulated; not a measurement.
{"formula": "Sr3Ru2O7", "space_group": "Ccce", "property": "surface energy and work function", "of": {"face": "(0 1 0)", "termination": "O, with Sr at 0.18 Å beneath it as cut"}, "method": {"name": "r²SCAN on a slab", "program": "dft", "known_error": "In our r²SCAN tests on four faces of Fe and Ni, work functions were 0.25 to 1.0 eV too low, and Fe's mean surface energy matched measurement; other magnets' are untested."}, "notes": ["The slab was started in the crystal's magnetic order, and no other was tried at the face.", "The surface stress is rough: in our test on one face of a metal, it went from 0.8 to 1.9 N/m with the mesh and the thickness.", "The moments are sizes, for each element's outermost atoms, however deep those lie. Each is within a sphere whose radius is about 0.4 of its atom's shortest bond, so a change in that bond at the face changes the value by that alone.", "The cut breaks 13.1 Sr–O (2.47 Å) bonds per nm², for the two new faces together.", "The slab is bare and stoichiometric. A learned potential (PET-OMat) chose its cut and starting positions, from which r²SCAN relaxed it. A reconstruction may have been missed, and no other thickness was tried.", "The remaining notes are on the crystal's structure and ground state.", "Without a U, r²SCAN can turn an insulating oxide or halide with moments into a metal.", "r²SCAN can give a metal moments that are too large, or that the real one lacks, and can choose the wrong order."], "caution": "The crystal's structure or ground state is in some doubt; see the notes after the results.", "values": {"surface_energy_J_per_m2": 0.7, "work_function_eV": 1.95, "tensile_surface_stress_averaged_over_directions_N_per_m": 1.6, "outer_atoms_move_out_from_slab_middle_A": {"O": 0.0}, "moment_within_spheres_of_topmost_atoms_μB": {"Ru": 1.12}, "their_moment_within_spheres_in_the_crystal_μB": {"Ru": 1.12}}, "structure": {"origin_choice": 2, "cell": {"a": 5.531, "b": 20.583, "c": 5.531}, "sites": [["Sr", "4a", 0, 0.25, 0.25], ["Sr", "8f", 0, 0.0644, 0.25], ["Ru", "8f", 0, 0.6531, 0.25], ["O", "4b", 0, 0.25, 0.75], ["O", "8f", 0, 0.5555, 0.25], ["O", "16i", 0.2142, 0.154, 0.036]], "relaxed_in": "r²SCAN", "starting_structure": "a calculated one from the Materials Project", "slab": {"atoms": 24, "thickness_A": 10.3, "surface_cell": {"a": 5.53, "b": 5.53, "gamma": 90.0}}}, "ground_state": {"method": "r²SCAN", "program": "dft", "energy_above_hull_meV_per_atom": 0, "magnetic_order": "ferromagnetic", "kind_of_order_is_decided_in_this_method": false}, "notes_on_the_results": {"notes": ["The remaining notes are on the crystal's structure and ground state.", "The magnetic order is undecided, since the lowest states are too close to rank with confidence.", "The ground state leaves out spin–orbit coupling, which is strong on Ru, and can change or remove the moments, and with them the order and any gap."]}, "run_times": {"this_property": ["The learned potential PET-OMat, first guess at the structure, which DFT may not use (24 atoms): 11 s on 4 vCPUs (AMD EPYC).", "The learned potential PET-OMat, screening and relaxations of candidate slabs, 4 runs: from 91 s (at most 96 atoms, 1 face) to 7.6 min (at most 96 atoms, 12 faces) on 16 vCPUs, summing to 13 min.", "r²SCAN relaxation in a fixed cell, 3 runs (spin-polarised, cell with vacuum): from 3.9 min (24 atoms, 49 k-points, 5 steps) to 22 min (48 atoms, 28 k-points, 11 steps) on 16 vCPUs (AMD EPYC), summing to 43 min.", "r²SCAN single point, 6 runs (spin-polarised): from 96 s (24 atoms, 100 k-points, cell with vacuum) to 7.3 min (48 atoms, 60 k-points, cell with vacuum) on 16 vCPUs, summing to 27 min.", "Together these used 22 vCPU-hours.", "These runs were for 3 cuts of its faces together."]}}